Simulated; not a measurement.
{"formula": "Co2Pd3", "space_group": "R-3m", "property": "magnetic ground state among collinear orders", "method": {"name": "r²SCAN", "program": "dft", "known_error": "On metals of V to Ni other than oxides and halides in our tests, it told rightly whether a magnet has a net moment or is an antiferromagnet in 82 of 96, made strong magnets' net moments 14% too large on average, and gave moments to 13 of 22 that have no magnetic order. Its competing phases and elements may have used one too. Put on one zero, their energies agreed within 0.13 meV per atom in nine of ten, but about one magnetic run in fifty ended in another state."}, "notes": ["The moments are spins alone, and a site's is that within a sphere whose radius is about 0.4 of its atom's shortest bond.", "A label such as Pd1 counts that element's sites, in the structure's order.", "Moments that are too large can reverse the polarisation's sign, as they do in iron.", "r²SCAN puts the magnetic metals Cr, Fe and Co too low in energy beside many of their compounds, so one that has been made can seem unstable, most of all where that element is among its competing phases.", "In our tests r²SCAN made most magnetic metals' net moments too large, a few by over half. A weak moment can be several times too large, and even a large one may not be real."], "caution": "Some of these results are doubtful; see the notes after them.", "structure": {"cell": {"a": 2.692, "c": 32.246}, "sites": [["Co", "6c", 0, 0, 0.1959], ["Pd", "3a", 0, 0, 0], ["Pd", "6c", 0, 0, 0.406]], "relaxed_in": "r²SCAN", "starting_structure": "a calculated one from the Alexandria database"}, "values": {"magnetic_order": "ferromagnetic", "kind_of_order_is_decided_in_this_method": true, "net_moment_μB_per_formula_unit": 4.79, "magnetisation_T": 0.83, "site_moments_μB": {"Co": 2.11, "Pd1": 0.25, "Pd2": 0.29}, "spin_polarisation_at_fermi_level_percent": -66, "list_of_orders": [{"order": "parallel spins", "energy_meV_per_magnetic_atom": 0}, {"order": "spins opposed in none of the Co–Co pairs at 2.44 Å and all at 9.01 Å", "energy_meV_per_magnetic_atom": 8.6}, {"order": "spins opposed in 1/6 of the Co–Co pairs at 2.44 Å and 1/6 at 9.01 Å", "energy_meV_per_magnetic_atom": 133}, {"order": "spins opposed in 1/6 of the Co–Co pairs at 2.44 Å and 2/3 at 9.01 Å", "energy_meV_per_magnetic_atom": 134}, {"order": "spins opposed in all of the Co–Co pairs at 2.44 Å and all at 9.01 Å", "energy_meV_per_magnetic_atom": 236}]}, "ground_state": {"method": "r²SCAN", "program": "dft", "energy_above_hull_meV_per_atom": 74}, "notes_on_the_results": {"notes": ["By their coarse meshes of k-points, the list's energies can be several meV off.", "The polarisation is averaged over about 0.1 eV, and is negative since it favours the minority spin.", "This is the lowest state found from 12 collinear starts. The list's distances and energies, per Co, are from rougher runs with fewer k-points, on the structure relaxed from parallel spins. With the two compared states relaxed and with the full k-points, the best other state lies 7.2 meV per Co higher. The list leaves out further states, from +194 up."]}}